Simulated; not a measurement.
{"formula": "La6Bi3TeSe2", "space_group": "C2/m", "property": "electric field gradients and quadrupole couplings", "method": {"name": "r²SCAN+rVV10", "program": "dft", "known_error": "In our tests on 74 crystals, 83 quadrupole couplings of various elements lay typically 10% from the measured ones, and within 25% four times in five, though small ones can be far off."}, "notes": ["The gradients are for atoms at rest. Vzz is the tensor's principal value of largest size. A coupling is the size of eQVzz/h, for the isotope's tabulated quadrupole moment Q (Stone, IAEA, INDC(NDS)-0833, 2021, and for Bi arXiv:2503.19488). A site's number counts its element's sites in the structure's order. The gradients are calculated with harder PAW data than usual, which can change the gradients at elements other than Bi by about a tenth.", "Spin–orbit coupling is left out, which can move the gradients at and beside Bi and Te. In our tests it moved some heavy elements' by next to nothing, and Bi's in Bi₂Se₃ by over half."], "caution": "Some of these results are doubtful; see the notes after them.", "structure": {"cell": {"a": 19.745, "b": 4.554, "c": 9.058, "beta": 102.8}, "sites": [["La", "4i", 0.1691, 0, 0.5964], ["La", "4i", 0.1707, 0, 0.0751], ["La", "4i", 0.4942, 0, 0.2458], ["Bi", "2a", 0, 0, 0], ["Bi", "4i", 0.3363, 0, 0.6672], ["Te", "2c", 0, 0, 0.5], ["Se", "4i", 0.332, 0, 0.1653]], "relaxed_in": "r²SCAN+rVV10", "starting_structure": "a calculated one from the Alexandria database"}, "values": {"sites": {"La1": {"Vzz_1e21_V_per_m2": -1.4, "asymmetry": 0.38, "isotope": "139La", "quadrupole_coupling_size_MHz": 6.96, "highest_NQR_line_MHz": 1.47}, "La2": {"Vzz_1e21_V_per_m2": 1.13, "asymmetry": 0.61, "isotope": "139La", "quadrupole_coupling_size_MHz": 5.61, "highest_NQR_line_MHz": 1.16}, "La3": {"Vzz_1e21_V_per_m2": 1.67, "asymmetry": 0.41, "isotope": "139La", "quadrupole_coupling_size_MHz": 8.32, "highest_NQR_line_MHz": 1.75}, "Bi1": {"Vzz_1e21_V_per_m2": 6.33, "asymmetry": 0.63, "Vzz_axis": "along a (towards a neighbouring La)", "isotope": "209Bi", "quadrupole_coupling_size_MHz": 64.6, "highest_NQR_line_MHz": 10.4}, "Bi2": {"Vzz_1e21_V_per_m2": -4.45, "asymmetry": 0.83, "Vzz_axis": "at 20° to its shortest bond (to La)", "isotope": "209Bi", "quadrupole_coupling_size_MHz": 45.4, "highest_NQR_line_MHz": 7.13}, "Te": {"Vzz_1e21_V_per_m2": -3.54, "asymmetry": 0.69}, "Se": {"Vzz_1e21_V_per_m2": -2.06, "asymmetry": 0.51}}}, "ground_state": {"method": "r²SCAN+rVV10", "program": "dft", "energy_above_hull_meV_per_atom": 32, "magnetic_order": "none"}, "notes_on_the_results": {"notes": ["At Bi1, a coarser mesh of k-points changes the gradient by 7%.", "At Bi2, a coarser mesh of k-points changes the gradient by 5%.", "By Löwdin's projections, Bi1's p orbital along the axis of Vzz holds 1.28 electrons, and the two across it 1.27 each on average; Bi2's p orbital along the axis of Vzz holds 1.28 electrons, and the two across it 1.28 each on average. These counts move charge from anions to cations, so they compare only between sites with like neighbours, and to about 0.03 electron. In our tests an imbalance of under 0.2 electron followed the gradient poorly.", "At La1, La2, La3, Te and Se, a coarser mesh of k-points may change the gradient by up to a quarter, or by 0.04 × 10²¹ V/m² where it is small.", "Where the asymmetry is near 1, Vzz's sign and axis say little."]}, "run_times": {"this_property": ["r²SCAN+rVV10 single point with electric field gradients, 2 runs (12 atoms, 800 eV cutoff): 67 s (240 k-points) and 1.9 min (576 k-points) on 16 vCPUs (AMD EPYC).", "r²SCAN+rVV10 single point (12 atoms, 240 k-points): 31 s on 16 vCPUs (AMD EPYC).", "Together these used 56 vCPU-minutes."]}}